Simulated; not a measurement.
{"formula": "Si", "space_group": "P6_3/mmc", "property": "dielectric response", "method": {"name": "r²SCAN perturbation theory, at 0 K", "program": "dft", "known_error": "In our tests against measurements, in r²SCAN, electronic permittivities of main-group and closed-shell compounds were typically 4% too high (65 crystals), and static ones under 20 were 4% off (85, mostly measured at room temperature)."}, "notes": ["The Born charges are zero by symmetry.", "In our tests on crystals that have gaps under 1.5 eV and no Pb or Bi, the electronic permittivity was up to 40% off.", "The indices and the reflectance, at normal incidence, hold well below the gap and above the vibrations, and the polarisability is by Clausius and Mossotti's relation. A single permittivity is a mean over directions, and the single index and the reflectance follow from the mean electronic permittivity. The principal indices are listed lowest first, and the birefringence is their spread.", "Tensors have x along a and y in the plane of a and b."], "caution": "The crystal's structure or ground state is in some doubt; see the notes after the results.", "values": {"static_permittivity": 11.7, "electronic_permittivity": 11.7, "ionic_permittivity": 0.0, "refractive_index": 3.42, "principal_refractive_indices": [3.379, 3.379, 3.513], "birefringence": 0.134, "reflectance_below_the_gap": 0.3, "electronic_polarisability_Å3_per_formula_unit": 3.76, "static_permittivity_tensor": [[11.4, 0, 0], [0, 11.4, 0], [0, 0, 12.3]], "electronic_permittivity_tensor": [[11.4, 0, 0], [0, 11.4, 0], [0, 0, 12.3]], "born_charges_e": [{"site": "Si", "mean": 0.0}], "infrared_active_frequencies_cm-1": [], "permittivity_that_each_adds": [], "other_optical_frequencies_cm-1": [109, 385, 416, 494, 513, 513], "highest_polar_longitudinal_frequency_cm-1": null}, "measured": ["Measured on Si (Fd-3m): electronic permittivity 12 (rounded value).", "Measured on Si (diamond, Fd-3m): electronic permittivity 11.7 (300 K).", "Measured on Si (cubic, Fd-3m): electronic permittivity 11.7.", "Measured on Si (diamond, Fd-3m): refractive index 3.44 (at 2500 nm).", "Measured on Si (diamond, Fd-3m): refractive index 3.4975 (at 1350 nm).", "Measured on Si (Fd-3m): refractive index 3.5 (at 1300 nm).", "Measured on Si (diamond structure, Fd-3m): static permittivity 11.9 (298 K).", "Measured on Si (Fd-3m): static permittivity 11.9 (bulk)."], "structure": {"cell": {"a": 3.832, "c": 6.341}, "sites": [["Si", "4f", "1/3", "2/3", 0.0631]], "relaxed_in": "r²SCAN", "starting_structure": "a calculated one from the Materials Project"}, "ground_state": {"method": "r²SCAN", "program": "dft", "energy_above_hull_meV_per_atom": 13, "magnetic_order": "none"}, "notes_on_the_results": {"notes": ["No vibration is polar, so the static permittivity is the electronic one.", "The listed frequencies are harmonic, at Γ, with each degenerate set given once. Stability away from Γ wasn't calculated.", "The structure's symmetry forbids piezoelectricity.", "The remaining notes are on the crystal's structure and ground state.", "Another structure of this formula, a measured one (COD 4104917) in space group Fd-3m, lies 13 meV per atom below the crystal.", "At its size, the gap in r²SCAN is typically 20 to 40% too narrow, by our tests, and can be under half the real one."]}, "run_times": {"this_property": ["r²SCAN DFPT Γ-point phonons, permittivity and Born charges with their ground state (4 atoms, 320 k-points, 1,568-point k-mesh for the field's response in a reduced basis): 31 s on 4 vCPUs (AMD EPYC)."]}}